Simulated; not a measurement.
{"formula": "Ag2ZnP2O7", "space_group": "P4_2/mnm", "property": "surface energy and band edges", "of": {"face": "(1 0 0)", "termination": "half a plane of Zn2O2, with 2 O at 0.62 Å beneath it as cut"}, "method": {"name": "r²SCAN on a slab", "program": "dft"}, "notes": ["The cut leaves half of one plane on each side, and a face that ends in a whole plane can have very different values.", "The cut breaks 12.4 Ag–O (2.61 to 2.79 Å), 5.0 Zn–O (1.94 Å) and 2.5 P–O (1.62 Å) bonds per nm², for the two new faces together.", "The slab is bare and stoichiometric. A learned potential (PET-OMat) chose its cut and starting positions, from which r²SCAN relaxed it, with its middle held.", "The remaining notes are on the crystal's structure and ground state.", "r²SCAN puts Cu's and Ag's filled d levels too high, so such a compound's gap is typically 0.8 to 1.5 eV too narrow, and can close."], "caution": "Some of these results are doubtful; see the notes after them.", "structure": {"cell": {"a": 7.774, "c": 10.394}, "sites": [["Ag", "4f", 0.1375, 0.1375, 0], ["Ag", "4g", 0.3, 0.7, 0], ["Zn", "4d", 0, 0.5, 0.25], ["P", "8j", 0.362, 0.362, 0.2087], ["O", "4e", 0, 0, 0.3464], ["O", "8j", 0.3653, 0.3653, 0.3537], ["O", "16k", 0.0803, 0.6927, 0.3524]], "relaxed_in": "r²SCAN", "starting_structure": "a measured one from the Crystallography Open Database", "slab": {"atoms": 144, "thickness_A": 23.3, "surface_cell": {"a": 7.77, "b": 10.39, "gamma": 90.0}}}, "values": {"surface_energy_J_per_m2": null, "ionisation_energy_eV": null, "electron_affinity_eV": null}, "ground_state": {"method": "r²SCAN", "program": "dft", "energy_above_hull_meV_per_atom": 19, "magnetic_order": "none"}, "notes_on_the_results": {"notes": ["More than 3.5 Å below the face, neighbouring atoms move 0.6 Å against each other as the slab relaxes, so it may no longer be a piece of this crystal. So its figures are unreliable, and none is given as a value."], "on_the_method": {"known_error": "None applies, since it gives no value."}}, "run_times": {"this_property": ["The learned potential PET-OMat, first guess at the structure, which DFT may not use (48 atoms): 16 s on 4 vCPUs (AMD EPYC).", "The learned potential PET-OMat, screening and relaxations of candidate slabs, 4 runs: from 5.9 min (at most 128 atoms, 1 face) to 20 min (at most 200 atoms, 8 faces) on 16 vCPUs, summing to 47 min.", "r²SCAN relaxation in a fixed cell, 8 runs (cell with vacuum): from 20 s (48 atoms, 9 k-points, 5 steps) to 7.6 min (144 atoms, 6 k-points, 13 steps) on 16 vCPUs, summing to 18 min.", "r²SCAN single point, 10 runs (cell with vacuum): from 11 s (48 atoms, 4 k-points) to 61 s (144 atoms, 6 k-points) on 16 vCPUs, summing to 5.4 min.", "r²SCAN single point, 3 runs (48 atoms): from 14 s (3×3×3 k-mesh) to 24 s (24 k-points) on 4 vCPUs (Intel Xeon), summing to 60 s.", "r²SCAN single point with band energies, 4 runs (cell with vacuum): from 97 s (96 atoms, 9 k-points, bands at 20 k-points) to 3.7 min (144 atoms, 6 k-points, bands at 14 k-points) on 16 vCPUs, summing to 12 min.", "r²SCAN single point with band energies, 2 runs (48 atoms, bands at 1 k-point): 23 s (18 k-points) and 24 s (3×3×3 k-mesh) on 4 vCPUs (AMD EPYC).", "HSE06 single point with band energies (48 atoms, 3×3×3 k-mesh, bands at 3 k-points): 97 s on 32 vCPUs (Intel Xeon).", "HSE06 single point, 2 runs (4 k-points, cell with vacuum): 57 s (48 atoms) and 2.3 min (96 atoms) on 16 vCPUs (AMD EPYC).", "Together these used 24 vCPU-hours.", "These runs were for 4 cuts of its faces together."]}}